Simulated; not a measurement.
{"formula": "Ba2TeSe5", "space_group": "Cm", "property": "lattice thermal conductivity", "of": {"temperature_K": 600}, "method": {"name": "the phonons' Boltzmann equation with three-phonon, four-phonon and isotope scattering, and wave-like tunnelling between branches, on forces from r²SCAN+rVV10", "program": "The DFT code, phono3py 4.13 and FourPhonon 1.3, with our own scripts for the force constants", "known_error": "In our tests near 300 K, some in PBEsol, crystals that were too anharmonic for this method or had imaginary modes came out at 0.3 to 4 times the measured value."}, "notes": ["Te and Se are ordered here on sites with like surroundings, over which a real sample may mix them at random. The conductivity is the ordered model's. Scattering by disorder is left out, so the disordered alloy's may be several times lower, above all where it mixes unlike masses.", "An element's sites are numbered in the order in which the structure lists them.", "Wavevectors q are in the reciprocal axes of the conventional cell.", "The values leave out spin–orbit coupling.", "The remaining notes are on the crystal's structure and ground state.", "Without spin–orbit coupling, a narrow gap in r²SCAN+rVV10 of a compound of Sb, Te, Hg or Tl can be too wide as well as too narrow."], "caution": "Some of these results are doubtful; see the notes after them.", "values": {"conductivity_W_per_m_K": null}, "structure": {"cell": {"a": 11.495, "b": 7.514, "c": 7.654, "beta": 131.79}, "sites": [["Ba", "2a", 0, 0, 0], ["Ba", "2a", 0.5001, 0, 0.4848], ["Te", "2a", 0.1786, 0, 0.7179], ["Se", "2a", 0.6748, 0, 0.2388], ["Se", "4b", 0.2477, 0.257, 0.9993], ["Se", "4b", 0.2557, 0.2514, 0.5007]], "relaxed_in": "r²SCAN+rVV10", "starting_structure": "a calculated one from the Alexandria database"}, "ground_state": {"method": "r²SCAN+rVV10", "program": "dft", "energy_above_hull_meV_per_atom": 30, "magnetic_order": "none"}, "notes_on_the_results": {"notes": ["The conductivity isn't settled, since in displacements as large as thermal motion's at 600 K the cubic forces are 35.5% of the harmonic ones, and we trust force constants of the lattice at rest only up to 30%. The fitted force constants give no imaginary phonon.", "Its phonons' widths are on average 9.5% of their frequencies, where we trust this perturbation theory only up to 8%. The solution itself came to 0.48 W/(m K), as a mean over directions. That and the figures below may be far off, and count as no values. In our tests, crystals that were too anharmonic mostly came out at 0.4 to 0.9 times their measured conductivities, but CuI at 4 times. The force constants were fitted to the forces in 178 randomly displaced supercells, with Born charges found by perturbation theory with r²SCAN.", "By direction, the solution came to 0.42 W/(m K) along a, 0.56 along b and 0.50 along c, and its principal values are 0.38, 0.50 and 0.56. The lowest lies 4° from the normal to b and c.", "The heat capacity is 1.34 MJ/(m³ K). In displacements as large as classical thermal motion's, the cubic forces are 35% of the harmonic ones. The strongest bonds set that figure, which says little of a loosely held atom. Over all the modes, most of which carry little heat, the phonons' widths are on average 9.5% of their frequencies. Four-phonon collisions make 15% of the scattering of those that carry the heat.", "Half of the heat is carried by phonons below 29 cm⁻¹, and nine tenths below 67, in a spectrum that reaches 228 and whose widest gap runs from 149 to 189. Half is carried by free paths of over 7.7 nm, in modes that hold 0.65% of the heat capacity. Half is carried by phonons that are faster than 1.9 km/s, and half by those that live longer than 3.9 ps. These medians follow whichever modes still carry the heat, so more scattering can raise them.", "By frequency, 31% of the heat is carried below 20 cm⁻¹, and from there, in steps of 10 cm⁻¹, the shares are 21, 18, 12, 5, 4, 2, 1 and 2%, with 4% above 100. By branch, counted from the lowest at each wavevector, the first 6 carry 19, 29, 29, 4, 6 and 1%, and the other 18 together 12%.", "These are the 8 modes with the largest shares of the heat on this mesh of 1,386 wavevectors, each with its number of equivalent wavevectors, its frequency, speed and lifetime, and their joint share: branch 3 at q = (0, 1/11, 0), ×2, 15 cm⁻¹, 3.7 km/s, 31 ps, 4.3%; branch 3 at q = (5/63, 0, −1/9), ×2, 17 cm⁻¹, 3.4 km/s, 21 ps, 3.3%; branch 3 at q = (1/7, 0, 0), ×2, 18 cm⁻¹, 3.1 km/s, 22 ps, 3.3%; branch 2 at q = (5/63, 1/11, −1/9), ×4, 13 cm⁻¹, 1.9 km/s, 30 ps, 2.4%; branch 2 at q = (1/7, 1/11, 0), ×4, 15 cm⁻¹, 2.3 km/s, 16 ps, 2.0%; branch 3 at q = (5/63, 1/11, −1/9), ×4, 24 cm⁻¹, 3.7 km/s, 6.0 ps, 1.8%; branch 2 at q = (2/9, 0, −1/9), ×2, 14 cm⁻¹, 2.1 km/s, 26 ps, 1.7%; branch 3 at q = (1/7, 1/11, 0), ×4, 21 cm⁻¹, 3.0 km/s, 8.0 ps, 1.6%. The modes nearest Γ also stand for the longer waves that the mesh misses, so their shares, and those of the lowest frequencies, depend on the mesh.", "It would be 13% higher without four-phonon scattering, the same with one isotope of each element, and the same by relaxation times. Tunnelling between modes gives 31% of it, or 0.15 W/(m K), which is left out of the shares of the heat above. Our own correction for the longest sound waves, which phono3py's mesh samples poorly, gives 9% of the conductivity. In grains of 100 nm, whose walls scatter every phonon, it is 0.43 W/(m K), or 90% as much. That includes 0.15 W/(m K) of tunnelling, which was calculated again with the walls' scattering added to the modes' widths. Of the heat in those grains, tunnelling aside, half is carried below 33 cm⁻¹ and nine tenths below 72, and the lowest three branches carry 73%. With tunnelling, the conductivity within such a grain is 0.37 W/(m K) along a, 0.49 along b and 0.45 along c. Tunnelling isn't calculated again for the mean values without four-phonon scattering and with one isotope of each element, but is held at 0.15 W/(m K).", "By the fitted force constants, the lowest optical mode at Γ is 37 cm⁻¹, with 74% of its kinetic energy on Ba (45% on Ba1 and 29% on Ba2) and 26% on Se (13% on Se2 and 12% on Se3); and the lowest mode of the waves that double the cell, at q = (1/2, 1/2, 1/2), is 36 cm⁻¹, with 39% of its kinetic energy on Se (29% on Se2), 39% on Ba (26% on Ba2 and 13% on Ba1) and 22% on Te. Under 40 cm⁻¹ the fit can be off by tens of cm⁻¹, and can hide a weak instability. A mode can be low because its atoms are heavy, so these shares needn't show which atom is held most loosely.", "At 600 K its phonons are strongly damped. Heat then also shifts their frequencies, which is left out, and can change the value by a third or more.", "A separate calculation of its harmonic spectrum, by frozen waves, found no imaginary mode at its own wavevectors."]}, "run_times": {"this_property": ["Drawing of randomly displaced supercells: 1 s on 4 vCPUs (AMD EPYC).", "r²SCAN+rVV10 single point, 152 runs: from 7 s (24 atoms, 12 k-points) to 62 s (24 atoms, 24 k-points) on 16 vCPUs, summing to 33 min.", "r²SCAN+rVV10 single point, 30 runs (24 atoms, 9 k-points): 22 to 28 s each on 4 vCPUs (AMD EPYC), summing to 13 min.", "r²SCAN DFPT permittivity and Born charges with their ground state (8 atoms, 180 k-points, 441-point k-mesh for the density and further k-points of its own for the field's response): 3.3 min on 16 vCPUs (AMD EPYC).", "phono3py and FourPhonon, phonon Boltzmann transport with three-phonon scattering and randomly sampled four-phonon processes, after a fit of force constants to given forces (8 atoms, 1,386 three-phonon q-points): 6.3 min on 16 vCPUs (AMD EPYC).", "Together these used 12 vCPU-hours."]}}